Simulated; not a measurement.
{"formula": "Na2CoTeO6", "space_group": "Cc", "property": "effective masses", "method": {"name": "r²SCAN+U without spin–orbit coupling or phonons, as the bare bands' conductivity masses, averaged over each edge's carriers at 300 K", "program": "The DFT code and BoltzTraP2 26.3.1"}, "notes": ["A carrier's mass is the harmonic mean over directions.", "The distance to the next band is the least at one k-point, among the states within 0.1 eV of the edge.", "The masses are averaged over magnetic domains.", "The moments are held in their order, which a real crystal may have lost at 300 K. Another order, even of nearly the same energy, can halve or double a heavy mass.", "Values are capped at 50 mₑ. A heavier mass is only rough, and the interpolation's noise can make it far too light.", "These masses can depend strongly on the U, and with the same U two codes differed by a quarter in one of our tests. Real carriers in such a crystal may hop as small polarons, which are left out.", "The remaining notes are on the crystal's structure and ground state.", "The crystal's structure is within 0.1 Å of space group P-31c.", "In our tests on oxides, the gap in r²SCAN with a U missed measured ones by 0.5 eV on average, and was about as often too wide as too narrow.", "r²SCAN+U can choose the wrong magnetic order, or give one to a crystal that really has none.", "With a U, an order of the d orbitals can distort a crystal far more than it really does."], "caution": "Some of these results are doubtful; see the notes after them.", "structure": {"cell": {"a": 5.058, "b": 8.804, "c": 10.471, "beta": 90.42}, "sites": [["Na", "4a", 0, 0.1637, 0], ["Na", "4a", 0.0009, 0.1682, 0.4321], ["Co", "4a", 0.4949, 0.3305, 0.2161], ["Te", "4a", 0.4996, 0.0006, 0.716], ["O", "4a", 0.1168, 0.3321, 0.613], ["O", "4a", 0.1857, 0.0301, 0.613], ["O", "4a", 0.2, 0.3551, 0.1134], ["O", "4a", 0.3017, 0.142, 0.819], ["O", "4a", 0.314, 0.474, 0.3191], ["O", "4a", 0.3856, 0.1724, 0.3186]], "relaxed_in": "r²SCAN+U (U = 2.3 eV on Co)", "starting_structure": "a guess, made by putting other elements into another crystal's structure, and relaxing or resizing it with learned potentials"}, "values": {"electron_mass_mₑ": 15, "electron_masses_by_direction_mₑ": {"along b": 7.2, "along a": 17, "along c": "over 50"}, "electron_density_of_states_mass_mₑ": 14, "effective_density_of_conduction_states_at_300_K_per_cm3": 1.3e+21, "distance_to_the_next_conduction_band_of_its_spin_eV": 0.0, "hole_mass_mₑ": 26, "hole_masses_by_direction_mₑ": {"along b": 14, "along a": 25, "along c": "over 50"}, "hole_density_of_states_mass_mₑ": 17, "effective_density_of_valence_states_at_300_K_per_cm3": 1.7e+21, "distance_to_the_next_valence_band_of_its_spin_eV": 0.01}, "ground_state": {"method": "r²SCAN+U", "program": "dft", "energy_above_hull_meV_per_atom": 0, "magnetic_order": "antiferromagnetic", "kind_of_order_is_decided_in_this_method": false}, "notes_on_the_results": {"notes": ["Electrons: 7.25 mₑ along b, 16.7 along a and 560 along c, with a harmonic mean of 15.0. Their density-of-states mass, with all bands and valleys, is 14.2 mₑ. At the edge's own wavevector, the next band of its spin lies 0.07 eV higher. Among the states within 0.1 eV of the edge, that vertical distance falls to zero.", "Holes: 13.7 mₑ along b, 24.8 along a and 320 along c, with a harmonic mean of 25.8. Their density-of-states mass, with all bands and valleys, is 16.9 mₑ. At the edge's own wavevector, the next band of its spin lies 0.12 eV lower. Among the states within 0.1 eV of the edge, that vertical distance falls to about 0.01 eV.", "The magnetic cell is twice as large as the crystal's primitive cell. That folds the bands, so the next band can be the same one, brought from another wavevector.", "The remaining notes are on the crystal's structure and ground state.", "The crystal's relaxation began in space group P-31c with 20 atoms in the primitive cell, and didn't keep that symmetry.", "The magnetic order is undecided, since the lowest states are too close to rank with confidence."], "on_the_method": {"known_error": "We have no test on magnets or on bands as narrow as its electrons' and holes', whose masses depend strongly on the functional and the U, and whose real carriers often hop as small polarons."}}, "run_times": {"this_property": ["r²SCAN+U single point with band energies, 7 runs (40 atoms, 90 k-points, spin-polarised): from 2.6 min (bands at 1 k-point) to 12 min (bands at 160 k-points) on 16 vCPUs (Intel Xeon), summing to 48 min.", "BoltzTraP2, band interpolation and Boltzmann transport (40 atoms, 26 bands, 331 irreducible k-points): 7 s on 4 vCPUs (AMD EPYC).", "Together these used 13 vCPU-hours."]}}